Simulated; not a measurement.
{"formula": "ScRuGe", "space_group": "P-62m", "property": "electron–phonon coupling and superconductivity", "method": {"name": "Harmonic phonons and their coupling to the electrons by linear response in r²SCAN, without spin–orbit coupling, and then the isotropic Eliashberg equations, with an assumed μ* of 0.13, the conventional value (arXiv:cond-mat/9604124), which we take at the phonons' root mean square energy", "program": "dft", "known_error": "In our tests on 39 superconductors it gave 0.3 to 5.5 times the measured transition temperature, and typically 1.3 times, on 20 its λ was typically 1.5 times the value inferred from experiment, and a few metals that hardly superconduct, or don't, got transitions of up to 12 K."}, "notes": ["The mesh of phonons stands for a supercell 14 Å wide. The electrons' smearing of 0.4 eV, with which the phonons were calculated, can hide a weak charge-density wave. For the sums over the Fermi surface, the phonons and their coupling were interpolated onto a much denser mesh.", "A transition temperature of zero means that none was found down to 0.1 K.", "Our own script gets the gap at 0 K, which is Δ and not 2Δ, from the isotropic transition by Mitrović's fit, the coherence length from that gap, and the penetration depth from λ and the plasma energy, as means over directions for a crystal without defects."], "caution": "Some of these results are doubtful; see the notes after them.", "values": {"electron_phonon_coupling_lambda": 0.36, "lambda_by_the_element_that_moves": {"Sc": 0.08, "Ru": 0.14, "Ge": 0.14}, "three_lowest_branches_share_of_lambda_percent": 39, "most_strongly_coupled_share_of_the_zone_that_gives_half_of_lambda_percent": 24, "superconducting_temperature_K": 0.13, "superconducting_temperature_at_other_mu_star_K": {"0.10": 0.37, "0.16": 0}, "superconducting_temperature_anisotropic_K": 0.54, "superconducting_temperature_by_mcmillans_formula_K": 0.15, "superconducting_temperature_by_allen_and_dynes_formula_K": 0.15, "superconducting_gap_meV": 0.019, "london_penetration_depth_nm": 80, "coherence_length_nm": 3300, "sommerfeld_coefficient_with_phonon_enhancement_mJ_per_K2_per_mol_of_formula_units": 3.0, "states_of_both_spins_at_fermi_level_per_eV_per_atom": 0.31, "plasma_energy_eV": 2.9, "root_mean_square_fermi_speed_1e6_m_per_s": 0.41, "coupling_weighted_logarithmic_mean_phonon_energy_meV": 15, "coupling_weighted_root_mean_square_phonon_energy_meV": 19, "lambda_times_mean_square_phonon_energy_meV2": 130, "phonon_energy_below_which_half_of_lambda_lies_meV": 14, "highest_phonon_energy_meV": 40}, "structure": {"cell": {"a": 6.959, "c": 3.456}, "sites": [["Sc", "3f", 0.4006, 0, 0], ["Ru", "3g", 0.7476, 0, 0.5], ["Ge", "1a", 0, 0, 0], ["Ge", "2d", "1/3", "2/3", 0.5]], "relaxed_in": "r²SCAN", "starting_structure": "a calculated one from the Materials Project"}, "ground_state": {"method": "r²SCAN", "program": "dft", "energy_above_hull_meV_per_atom": 0, "magnetic_order": "none"}, "notes_on_the_results": {"notes": ["The density of states is averaged over much less than 0.1 eV, and a mean over that range differs from it.", "The anisotropic transition temperature is from equations that let the gap vary over the Fermi surface, and follow the density of states away from the Fermi level. At a quarter of that temperature, the middle 90% of the states at the Fermi level have gaps of 0.015 to 0.093 meV, a spread of 144% of their mean. With a transition under 1 K, that spread is unsure, and isn't among the values.", "With an eighth of the points on the mesh for the Fermi surface, λ comes out 2% higher, and the transition within 0.1 K. The density of states on the mesh for the Fermi surface is 3% below the converged one, so λ is probably about as much too low. The figure that is given for the states at the Fermi level is the converged one, and not the mesh's. The phonons' own mesh wasn't refined.", "The anisotropic transition temperature is over three times the isotropic one. It and the gaps' spread may rest on the coupling between a few states, which the mesh may not resolve."]}, "run_times": {"this_property": ["r²SCAN single point, 2 runs (9 atoms): 9 s (112 k-points) and 25 s (686 k-points) on 4 vCPUs (Intel Xeon).", "r²SCAN relaxation (9 atoms, 297 k-points, 2 steps): 20 s on 4 vCPUs (Intel Xeon).", "r²SCAN DFPT electron–phonon coupling with its ground state, Boltzmann resistivity and Eliashberg equations (9 atoms, 128 k-points, 16-point q-mesh, 3,456-point fine k- and q-mesh): 5.9 min on 60 vCPUs (Intel Xeon).", "Together these used 5.9 vCPU-hours."]}}